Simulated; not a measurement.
{"formula": "Ca2Ti3O8", "space_group": "C2/m", "property": "band gap", "method": {"name": "HSE06, without phonons or spin–orbit coupling, but for the values that name the coupling", "program": "dft", "known_error": "In our tests on 35 oxides of early transition metals to which it gave over 4 eV, HSE06's gap was always wider than the measured one, mostly an edge of absorption, by 1.0 eV on average."}, "notes": ["HSE06's band edges were sought on its k-mesh, at points where the ground state's bands lie at or near their edges, and where its own levels pointed to a narrower gap. So a place that symmetry doesn't fix is usually taken from those bands, and is only rough.", "Coordinates of k are in the reciprocal axes of the conventional cell."], "values": {"band_gap_eV": 4.42, "gap_type": "indirect", "valence_top_at": "near k = (0, 0.55, 0)", "conduction_bottom_at": "zone-boundary point k = (0, 0, 0.5)", "least_direct_gap_eV": 4.63, "least_direct_gap_at": "near k = (0.27, 0.01, −0.45)", "band_gap_with_spin_orbit_eV": 4.42}, "structure": {"cell": {"a": 11.133, "b": 6.07, "c": 5.05, "beta": 110.51}, "sites": [["Ca", "4i", 0.2747, 0, 0.8383], ["Ti", "2a", 0, 0, 0], ["Ti", "4h", 0, 0.2662, 0.5], ["O", "4i", 0.0995, 0, 0.4054], ["O", "4i", 0.3965, 0, 0.548], ["O", "8j", 0.1037, 0.2201, 0.8932]], "relaxed_in": "r²SCAN", "starting_structure": "a calculated one from the Materials Project"}, "ground_state": {"method": "r²SCAN", "program": "dft", "energy_above_hull_meV_per_atom": 9, "band_gap_eV": 3.24, "magnetic_order": "none"}, "notes_on_the_results": {"notes": ["Spin–orbit coupling doesn't change the gap in r²SCAN on this structure, and so is taken not to change HSE06's."]}, "run_times": {"this_property": ["HSE06 single point with band energies (13 atoms, 32 k-points, bands at 7 k-points): 75 s on 16 vCPUs (AMD EPYC).", "r²SCAN+SOC single point with band energies (13 atoms, 60 k-points, with a search for the band edges): 3.0 min on 16 vCPUs (AMD EPYC).", "Together these used 68 vCPU-minutes.", "Of these, the runs added for a study of the band edges with spin–orbit coupling used 48 vCPU-minutes."]}}